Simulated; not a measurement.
{"material": "amorphous Hf₂Lu₂O₇ on 4H-SiC", "family": "amorphous insulators on GaN and silicon carbide", "design": {"channel": "4H-SiC", "host": "Hf", "guest": "Lu", "share": 0.5, "nitrogen": 0}, "what": "one periodic stack of amorphous Hf₂Lu₂O₇ and 4H-SiC(0001), with two interfaces", "formula": "Hf16Lu16C120H24O68Si120", "method": "Quenched from the melt with the learned potential PET-MAD, and partly relaxed in r²SCAN with the channel's inner planes held. The barriers use this stack's line-up, HSE06 edges for the channel, and dielectric-dependent PBE0 edges for the vibrating glass. The channel is two mirrored halves, whose backs are capped with hydrogen and face each other across a gap.", "check_against_measurements": {"summary": "Barriers for holes were compared with 18 photoemission values from three groups, mostly of simple oxides on GaN. A change of insulator within one group's values was 0.63 eV off, against 1.03 eV for predicting no change, but among the metal oxides alone it was hardly better than predicting no change. Barriers for electrons failed the same check (1.6 eV off, no better than no change), and oxynitrides, the interface's own dipole and the other properties are unchecked.", "properties": {"barrier for holes": {"bar": "missed, with an error in a change of 0.63 eV, where 0.5 was allowed and predicting no change gives 1.03", "least_change_taken_as_resolved": "0.65 eV"}}, "failed": {"barrier for electrons": "an error in a change of 1.63 eV, against a bar of 0.50 and 1.60 for predicting no change"}}, "known_limit": "Against 12 measured cases on GaN and SiC, ten of this method's conduction edges were within about 0.8 eV, as often high as low. MgO's was about 3 eV too low, and that of an oxide of Al and Ti 1.5 eV too high. So a change in the barrier for electrons between insulators was no better than predicting none.", "caveats": ["By our own rule, a cell is partly crystallised if its cations' strongest Bragg peak is over half a perfect crystal's. Glassy ones have 0.15 to 0.4 of it, and some lie between.", "The hybrid's gaps of these glasses can miss those of real films by about 2 eV either way. Silica's is 9.9 eV against a measured 8.9 (Afanas'ev and Stesmans, 2000), and MgO's barriers on GaN are 2.3 eV for holes and 0.1 for electrons, against a measured 1.2 and 2.8 (Supardan and colleagues, 2019)."], "against_photoemission": "This very pair wasn't compared. In the check's Al₂Hf₂O₇ on 4H-SiC, the insulator's conduction edge over the channel's valence edge is 0.24 eV below one group's measured value, and the barrier for holes is 1.01 eV above one group's measured value. In the check's HfO₂ on 4H-SiC, the insulator's conduction edge over the channel's valence edge is 0.23 eV above one group's measured value, and the barrier for holes is 0.57 eV above one group's measured value. This design may miss by another amount.", "quench_ps": 13.8, "partly_crystallised": false, "strongest_bragg_peak_of_the_cations": 0.322, "barriers_ev": {"electrons": 0.386, "holes": 2.506}, "r2scan_gap_at_one_k_point_ev": 2.645, "largest_force_left_ev_angstrom": 0.079, "structure_from_learned_potential": {"lattice_angstrom": [[9.228, 5.328, 0.0], [-9.228, 5.328, 0.0], [0.0, 0.0, 43.982]], "sites_fractional": [["Si", 0.0021, 0.5, 0.6215], ["Si", 0.1635, 0.8265, 0.6234], ["Si", 0.0032, 0.9996, 0.623], ["Si", 0.1655, 0.3317, 0.6248], ["Si", 0.332, 0.6683, 0.6217], ["Si", 0.3322, 0.168, 0.624], ["Si", 0.498, 0.5035, 0.6232], ["Si", 0.6661, 0.8348, 0.623], ["Si", 0.5038, 0.0025, 0.6243], ["Si", 0.6648, 0.335, 0.623], ["Si", 0.8337, 0.6712, 0.6233], ["Si", 0.8375, 0.1703, 0.6218], ["C", 0.1663, 0.6657, 0.6075], ["C", 0.3332, 0.9994, 0.6106], ["C", 0.1684, 0.1681, 0.6087], ["C", 0.3316, 0.5003, 0.609], ["C", 0.5002, 0.8355, 0.6087], ["C", 0.4984, 0.3352, 0.6094], ["C", 0.6655, 0.6683, 0.609], ["C", 0.8341, 1.0, 0.6089], ["C", 0.6675, 0.1689, 0.6091], ["C", 0.8334, 0.5011, 0.6091], ["C", 0.0013, 0.8327, 0.6085], ["C", 0.0026, 0.3347, 0.6082], ["Si", 0.1666, 0.6666, 0.5652], ["Si", 0.3331, 0.9999, 0.5667], ["Si", 0.1671, 0.1671, 0.5661], ["Si", 0.3327, 0.4996, 0.566], ["Si", 0.5001, 0.8339, 0.5658], ["Si", 0.4993, 0.3336, 0.5662], ["Si", 0.6664, 0.667, 0.566], ["Si", 0.8334, 0.9997, 0.5659], ["Si", 0.6665, 0.167, 0.566], ["Si", 0.8332, 0.5001, 0.5661], ["Si", 0.0004, 0.8332, 0.5659], ["Si", 0.0008, 0.3335, 0.5656], ["C", 0.1667, 0.5, 0.5516], ["C", 0.3333, 0.8333, 0.5516], ["C", 0.1667, 1.0, 0.5516], ["C", 0.3333, 0.3333, 0.5516], ["C", 0.5, 0.6667, 0.5516], ["C", 0.5, 0.1667, 0.5516], ["C", 0.6667, 0.5, 0.5516], ["C", 0.8333, 0.8333, 0.5516], ["C", 0.6667, 1.0, 0.5516], ["C", 0.8333, 0.3333, 0.5516], ["C", 0.0, 0.6667, 0.5516], ["C", 0.0, 0.1667, 0.5516], ["Si", 0.1667, 0.5, 0.5086], ["Si", 0.3333, 0.8333, 0.5086], ["Si", 0.1667, 1.0, 0.5086], ["Si", 0.3333, 0.3333, 0.5086], ["Si", 0.5, 0.6667, 0.5086], ["Si", 0.5, 0.1667, 0.5086], ["Si", 0.6667, 0.5, 0.5086], ["Si", 0.8333, 0.8333, 0.5086], ["Si", 0.6667, 1.0, 0.5086], ["Si", 0.8333, 0.3333, 0.5086], ["Si", 0.0, 0.6667, 0.5086], ["Si", 0.0, 0.1667, 0.5086], ["C", 0.1667, 0.6667, 0.4942], ["C", 0.3333, 0.0, 0.4942], ["C", 0.1667, 0.1667, 0.4942], ["C", 0.3333, 0.5, 0.4942], ["C", 0.5, 0.8333, 0.4942], ["C", 0.5, 0.3333, 0.4942], ["C", 0.6667, 0.6667, 0.4942], ["C", 0.8333, 0.0, 0.4942], ["C", 0.6667, 0.1667, 0.4942], ["C", 0.8333, 0.5, 0.4942], ["C", 0.0, 0.8333, 0.4942], ["C", 0.0, 0.3333, 0.4942], ["Si", 0.1667, 0.6667, 0.4513], ["Si", 0.3333, 0.0, 0.4513], ["Si", 0.1667, 0.1667, 0.4513], ["Si", 0.3333, 0.5, 0.4513], ["Si", 0.5, 0.8333, 0.4513], ["Si", 0.5, 0.3333, 0.4513], ["Si", 0.6667, 0.6667, 0.4513], ["Si", 0.8333, 0.0, 0.4513], ["Si", 0.6667, 0.1667, 0.4513], ["Si", 0.8333, 0.5, 0.4513], ["Si", 0.0, 0.8333, 0.4513], ["Si", 0.0, 0.3333, 0.4513], ["C", 1.0, 0.5, 0.4372], ["C", 0.1667, 0.8333, 0.4372], ["C", 0.0, 0.0, 0.4372], ["C", 0.1667, 0.3333, 0.4372], ["C", 0.3333, 0.6667, 0.4372], ["C", 0.3333, 0.1667, 0.4372], ["C", 0.5, 0.5, 0.4372], ["C", 0.6667, 0.8333, 0.4372], ["C", 0.5, 1.0, 0.4372], ["C", 0.6667, 0.3333, 0.4372], ["C", 0.8333, 0.6667, 0.4372], ["C", 0.8333, 0.1667, 0.4372], ["Si", 1.0, 0.5, 0.3941], ["Si", 0.1667, 0.8333, 0.3941], ["Si", 0.0, 0.0, 0.3941], ["Si", 0.1667, 0.3333, 0.3941], ["Si", 0.3333, 0.6667, 0.3941], ["Si", 0.3333, 0.1667, 0.3941], ["Si", 0.5, 0.5, 0.3941], ["Si", 0.6667, 0.8333, 0.3941], ["Si", 0.5, 1.0, 0.3941], ["Si", 0.6667, 0.3333, 0.3941], ["Si", 0.8333, 0.6667, 0.3941], ["Si", 0.8333, 0.1667, 0.3941], ["C", 0.1667, 0.6667, 0.3798], ["C", 0.3333, 0.0, 0.3798], ["C", 0.1667, 0.1667, 0.3798], ["C", 0.3333, 0.5, 0.3798], ["C", 0.5, 0.8333, 0.3798], ["C", 0.5, 0.3333, 0.3798], ["C", 0.6667, 0.6667, 0.3798], ["C", 0.8333, 0.0, 0.3798], ["C", 0.6667, 0.1667, 0.3798], ["C", 0.8333, 0.5, 0.3798], ["C", 0.0, 0.8333, 0.3798], ["C", 0.0, 0.3333, 0.3798], ["H", 0.1667, 0.6667, 0.3554], ["H", 0.3333, 0.0, 0.3554], ["H", 0.1667, 0.1667, 0.3554], ["H", 0.3333, 0.5, 0.3554], ["H", 0.5, 0.8333, 0.3554], ["H", 0.5, 0.3333, 0.3554], ["H", 0.6667, 0.6667, 0.3554], ["H", 0.8333, 0.0, 0.3554], ["H", 0.6667, 0.1667, 0.3554], ["H", 0.8333, 0.5, 0.3554], ["H", 0.0, 0.8333, 0.3554], ["H", 0.0, 0.3333, 0.3554], ["Si", 0.0022, 0.5007, 0.0001], ["Si", 0.1683, 0.8297, 0.0009], ["Si", 0.0018, 0.0029, 0.0008], ["Si", 0.1657, 0.3326, 0.9991], ["Si", 0.3382, 0.6657, 0.0001], ["Si", 0.3301, 0.1669, 0.0012], ["Si", 0.4981, 0.499, 0.0006], ["Si", 0.6692, 0.8397, 0.0005], ["Si", 0.4981, 0.0016, 0.9993], ["Si", 0.6615, 0.3308, 0.9989], ["Si", 0.8341, 0.6689, 0.9997], ["Si", 0.8321, 0.1711, 0.0004], ["C", 0.1692, 0.6645, 0.0149], ["C", 0.332, 0.9996, 0.0147], ["C", 0.1647, 0.1668, 0.0149], ["C", 0.333, 0.4982, 0.0146], ["C", 0.502, 0.8364, 0.0138], ["C", 0.4993, 0.3338, 0.0145], ["C", 0.6668, 0.669, 0.0135], ["C", 0.8353, 0.0038, 0.0142], ["C", 0.6652, 0.168, 0.0141], ["C", 0.8318, 0.4997, 0.0129], ["C", 0.0004, 0.834, 0.0138], ["C", 0.9998, 0.3341, 0.0142], ["Si", 0.1672, 0.666, 0.0574], ["Si", 0.3333, 0.9999, 0.0573], ["Si", 0.1662, 0.1668, 0.0575], ["Si", 0.333, 0.4993, 0.0573], ["Si", 0.5003, 0.8341, 0.0571], ["Si", 0.5001, 0.3335, 0.0574], ["Si", 0.6666, 0.6671, 0.0571], ["Si", 0.8337, 0.0008, 0.0574], ["Si", 0.6662, 0.167, 0.0571], ["Si", 0.8328, 0.4998, 0.0567], ["Si", 0.0001, 0.8335, 0.0572], ["Si", 0.0002, 0.3337, 0.0572], ["C", 0.1667, 0.5, 0.0714], ["C", 0.3333, 0.8333, 0.0714], ["C", 0.1667, 1.0, 0.0714], ["C", 0.3333, 0.3333, 0.0714], ["C", 0.5, 0.6667, 0.0714], ["C", 0.5, 0.1667, 0.0714], ["C", 0.6667, 0.5, 0.0714], ["C", 0.8333, 0.8333, 0.0714], ["C", 0.6667, 1.0, 0.0714], ["C", 0.8333, 0.3333, 0.0714], ["C", 0.0, 0.6667, 0.0714], ["C", 0.0, 0.1667, 0.0714], ["Si", 0.1667, 0.5, 0.1145], ["Si", 0.3333, 0.8333, 0.1145], ["Si", 0.1667, 1.0, 0.1145], ["Si", 0.3333, 0.3333, 0.1145], ["Si", 0.5, 0.6667, 0.1145], ["Si", 0.5, 0.1667, 0.1145], ["Si", 0.6667, 0.5, 0.1145], ["Si", 0.8333, 0.8333, 0.1145], ["Si", 0.6667, 1.0, 0.1145], ["Si", 0.8333, 0.3333, 0.1145], ["Si", 0.0, 0.6667, 0.1145], ["Si", 0.0, 0.1667, 0.1145], ["C", 0.1667, 0.6667, 0.1288], ["C", 0.3333, 0.0, 0.1288], ["C", 0.1667, 0.1667, 0.1288], ["C", 0.3333, 0.5, 0.1288], ["C", 0.5, 0.8333, 0.1288], ["C", 0.5, 0.3333, 0.1288], ["C", 0.6667, 0.6667, 0.1288], ["C", 0.8333, 0.0, 0.1288], ["C", 0.6667, 0.1667, 0.1288], ["C", 0.8333, 0.5, 0.1288], ["C", 0.0, 0.8333, 0.1288], ["C", 0.0, 0.3333, 0.1288], ["Si", 0.1667, 0.6667, 0.1718], ["Si", 0.3333, 0.0, 0.1718], ["Si", 0.1667, 0.1667, 0.1718], ["Si", 0.3333, 0.5, 0.1718], ["Si", 0.5, 0.8333, 0.1718], ["Si", 0.5, 0.3333, 0.1718], ["Si", 0.6667, 0.6667, 0.1718], ["Si", 0.8333, 0.0, 0.1718], ["Si", 0.6667, 0.1667, 0.1718], ["Si", 0.8333, 0.5, 0.1718], ["Si", 0.0, 0.8333, 0.1718], ["Si", 0.0, 0.3333, 0.1718], ["C", 1.0, 0.5, 0.1859], ["C", 0.1667, 0.8333, 0.1859], ["C", 0.0, 0.0, 0.1859], ["C", 0.1667, 0.3333, 0.1859], ["C", 0.3333, 0.6667, 0.1859], ["C", 0.3333, 0.1667, 0.1859], ["C", 0.5, 0.5, 0.1859], ["C", 0.6667, 0.8333, 0.1859], ["C", 0.5, 1.0, 0.1859], ["C", 0.6667, 0.3333, 0.1859], ["C", 0.8333, 0.6667, 0.1859], ["C", 0.8333, 0.1667, 0.1859], ["Si", 1.0, 0.5, 0.229], ["Si", 0.1667, 0.8333, 0.229], ["Si", 0.0, 0.0, 0.229], ["Si", 0.1667, 0.3333, 0.229], ["Si", 0.3333, 0.6667, 0.229], ["Si", 0.3333, 0.1667, 0.229], ["Si", 0.5, 0.5, 0.229], ["Si", 0.6667, 0.8333, 0.229], ["Si", 0.5, 1.0, 0.229], ["Si", 0.6667, 0.3333, 0.229], ["Si", 0.8333, 0.6667, 0.229], ["Si", 0.8333, 0.1667, 0.229], ["C", 0.1667, 0.6667, 0.2433], ["C", 0.3333, 0.0, 0.2433], ["C", 0.1667, 0.1667, 0.2433], ["C", 0.3333, 0.5, 0.2433], ["C", 0.5, 0.8333, 0.2433], ["C", 0.5, 0.3333, 0.2433], ["C", 0.6667, 0.6667, 0.2433], ["C", 0.8333, 0.0, 0.2433], ["C", 0.6667, 0.1667, 0.2433], ["C", 0.8333, 0.5, 0.2433], ["C", 0.0, 0.8333, 0.2433], ["C", 0.0, 0.3333, 0.2433], ["H", 0.1667, 0.6667, 0.2677], ["H", 0.3333, 0.0, 0.2677], ["H", 0.1667, 0.1667, 0.2677], ["H", 0.3333, 0.5, 0.2677], ["H", 0.5, 0.8333, 0.2677], ["H", 0.5, 0.3333, 0.2677], ["H", 0.6667, 0.6667, 0.2677], ["H", 0.8333, 0.0, 0.2677], ["H", 0.6667, 0.1667, 0.2677], ["H", 0.8333, 0.5, 0.2677], ["H", 0.0, 0.8333, 0.2677], ["H", 0.0, 0.3333, 0.2677], ["O", 0.0083, 0.5048, 0.659], ["O", 0.3, 0.5697, 0.7132], ["O", 0.6739, 0.8131, 0.8534], ["Lu", 0.0399, 0.7153, 0.8638], ["Lu", 0.8369, 0.5138, 0.6833], ["Hf", 0.7232, 0.0253, 0.6884], ["O", 0.3583, 0.9839, 0.771], ["O", 0.1, 0.7518, 0.7955], ["O", 0.8054, 0.2274, 0.8444], ["O", 0.8557, 0.7263, 0.8467], ["O", 0.3414, 0.7133, 0.8045], ["O", 0.1271, 0.0298, 0.7754], ["O", 0.0576, 0.9362, 0.8815], ["O", 0.5612, 0.9547, 0.8249], ["O", 0.6705, 0.1917, 0.7754], ["O", 0.3272, 0.1727, 0.9646], ["Lu", 0.4994, 0.3575, 0.6926], ["Hf", 0.3648, 0.9179, 0.8154], ["O", 0.0031, 0.5027, 0.9626], ["O", 0.1728, 0.4685, 0.9061], ["O", 0.6742, 0.6952, 0.7892], ["Hf", 0.5503, 0.7554, 0.8134], ["O", 0.8311, 0.6724, 0.9616], ["Hf", 0.1173, 0.8452, 0.7534], ["O", 0.9268, 0.1233, 0.8947], ["Hf", 0.1149, 0.1748, 0.803], ["Lu", 0.3186, 0.9812, 0.6867], ["O", 0.9224, 0.0339, 0.8237], ["Hf", 0.4856, 0.6696, 0.6907], ["O", 0.7251, 0.1642, 0.7207], ["Lu", 0.0928, 0.1481, 0.6931], ["O", 0.3383, 0.1702, 0.6621], ["O", 0.5374, 0.1347, 0.8939], ["O", 0.3276, 0.2971, 0.7835], ["Lu", 0.8503, 0.6563, 0.7981], ["Lu", 0.7767, 0.1136, 0.8049], ["O", 0.165, 0.8041, 0.6605], ["O", 0.6061, 0.6308, 0.7174], ["Lu", 0.8276, 0.4817, 0.933], ["O", 0.0267, 0.6712, 0.9104], ["O", 0.867, 0.0059, 0.7138], ["Hf", 0.4515, 0.1383, 0.935], ["O", 0.8434, 0.1732, 0.6588], ["Lu", 0.9956, 0.3523, 0.8762], ["Hf", 0.317, 0.1636, 0.7491], ["Hf", 0.887, 0.9459, 0.8662], ["O", 0.9061, 0.751, 0.7528], ["O", 0.2489, 0.876, 0.8519], ["Hf", 0.6532, 0.6709, 0.9363], ["O", 0.9979, 0.0036, 0.9618], ["O", 0.8328, 0.6755, 0.6599], ["O", 0.6481, 0.3229, 0.9611], ["O", 0.5144, 0.0075, 0.6619], ["Lu", 0.2931, 0.0818, 0.874], ["O", 0.9775, 0.4885, 0.7186], ["O", 0.4613, 0.1373, 0.7225], ["O", 0.4566, 0.1511, 0.8344], ["O", 0.6919, 0.4247, 0.7225], ["Lu", 0.0601, 0.8706, 0.9309], ["O", 0.0135, 0.9997, 0.6592], ["O", 0.168, 0.006, 0.7198], ["O", 0.2134, 0.7847, 0.7206], ["Lu", 0.3189, 0.4031, 0.9269], ["Hf", 0.5509, 0.021, 0.7471], ["O", 0.4759, 0.5572, 0.8363], ["O", 0.1608, 0.8094, 0.9644], ["O", 0.6589, 0.3445, 0.6605], ["Hf", 0.86, 0.0379, 0.9369], ["O", 0.6873, 0.8537, 0.9622], ["O", 0.3282, 0.6694, 0.6592], ["O", 0.6525, 0.8361, 0.6608], ["Hf", 0.6585, 0.2634, 0.8622], ["Hf", 0.8029, 0.3605, 0.7456], ["O", 0.5457, 0.8716, 0.7147], ["O", 0.4928, 0.512, 0.6611], ["O", 0.2226, 0.214, 0.8418], ["O", 0.6447, 0.9195, 0.7728], ["O", 0.1661, 0.3275, 0.9627], ["Lu", 0.74, 0.8091, 0.7441], ["O", 0.5025, 0.5057, 0.9627], ["O", 0.0286, 0.2996, 0.7934], ["O", 0.4945, 0.0132, 0.9626], ["Lu", 0.4369, 0.3454, 0.8244], ["O", 0.3506, 0.662, 0.9635], ["O", 0.505, 0.6056, 0.9037], ["Lu", 0.1016, 0.5394, 0.8006], ["O", 0.8226, 0.3685, 0.8937], ["O", 0.7226, 0.5711, 0.9067], ["Hf", 0.1655, 0.6133, 0.6935], ["O", 0.3082, 0.2902, 0.7186], ["O", 0.8022, 0.8529, 0.9106], ["Hf", 0.6395, 0.6126, 0.8679], ["O", 0.2752, 0.9714, 0.9165], ["O", 0.6462, 0.4397, 0.8471], ["O", 0.0507, 0.5334, 0.8455], ["O", 0.8823, 0.482, 0.7833], ["O", 0.3783, 0.263, 0.9053], ["Lu", 0.1872, 0.6382, 0.9348], ["O", 0.8286, 0.168, 0.9629], ["O", 0.1593, 0.3221, 0.6613]]}, "structure_after_r2scan": {"lattice_angstrom": [[9.228, 5.328, 0.0], [-9.228, 5.328, 0.0], [0.0, 0.0, 43.982]], "sites_fractional": [["Si", 0.0021, 0.4989, 0.6214], ["Si", 0.1631, 0.8253, 0.6234], ["Si", 0.0022, 0.9981, 0.6227], ["Si", 0.1651, 0.3306, 0.6246], ["Si", 0.3318, 0.6668, 0.6215], ["Si", 0.3315, 0.1667, 0.6241], ["Si", 0.4973, 0.5021, 0.6228], ["Si", 0.6657, 0.8334, 0.6226], ["Si", 0.5034, 0.0009, 0.6244], ["Si", 0.6643, 0.3337, 0.6231], ["Si", 0.8332, 0.6699, 0.6233], ["Si", 0.837, 0.1692, 0.6218], ["C", 0.1663, 0.6649, 0.6075], ["C", 0.333, 0.9986, 0.6108], ["C", 0.1677, 0.1668, 0.6088], ["C", 0.3309, 0.4991, 0.6089], ["C", 0.4999, 0.8343, 0.6087], ["C", 0.4978, 0.3339, 0.6095], ["C", 0.6655, 0.6671, 0.6089], ["C", 0.8336, 0.9991, 0.6089], ["C", 0.6671, 0.1679, 0.6093], ["C", 0.833, 0.5001, 0.6093], ["C", 0.0008, 0.8316, 0.6085], ["C", 0.002, 0.3335, 0.6082], ["Si", 0.1665, 0.6664, 0.5652], ["Si", 0.333, 0.9996, 0.5667], ["Si", 0.1671, 0.1669, 0.5661], ["Si", 0.3324, 0.4993, 0.566], ["Si", 0.5, 0.8337, 0.5658], ["Si", 0.4991, 0.3333, 0.5661], ["Si", 0.6664, 0.6669, 0.5659], ["Si", 0.8333, 0.9995, 0.5659], ["Si", 0.6665, 0.1668, 0.5661], ["Si", 0.8332, 0.4999, 0.566], ["Si", 0.0003, 0.8329, 0.5659], ["Si", 0.0007, 0.3333, 0.5657], ["C", 0.1667, 0.5, 0.5516], ["C", 0.3333, 0.8333, 0.5516], ["C", 0.1667, 1.0, 0.5516], ["C", 0.3333, 0.3333, 0.5516], ["C", 0.5, 0.6667, 0.5516], ["C", 0.5, 0.1667, 0.5516], ["C", 0.6667, 0.5, 0.5516], ["C", 0.8333, 0.8333, 0.5516], ["C", 0.6667, 1.0, 0.5516], ["C", 0.8333, 0.3333, 0.5516], ["C", 0.0, 0.6667, 0.5516], ["C", 0.0, 0.1667, 0.5516], ["Si", 0.1667, 0.5, 0.5086], ["Si", 0.3333, 0.8333, 0.5086], ["Si", 0.1667, 1.0, 0.5086], ["Si", 0.3333, 0.3333, 0.5086], ["Si", 0.5, 0.6667, 0.5086], ["Si", 0.5, 0.1667, 0.5086], ["Si", 0.6667, 0.5, 0.5086], ["Si", 0.8333, 0.8333, 0.5086], ["Si", 0.6667, 1.0, 0.5086], ["Si", 0.8333, 0.3333, 0.5086], ["Si", 0.0, 0.6667, 0.5086], ["Si", 0.0, 0.1667, 0.5086], ["C", 0.1667, 0.6667, 0.4942], ["C", 0.3333, 0.0, 0.4942], ["C", 0.1667, 0.1667, 0.4942], ["C", 0.3333, 0.5, 0.4942], ["C", 0.5, 0.8333, 0.4942], ["C", 0.5, 0.3333, 0.4942], ["C", 0.6667, 0.6667, 0.4942], ["C", 0.8333, 0.0, 0.4942], ["C", 0.6667, 0.1667, 0.4942], ["C", 0.8333, 0.5, 0.4942], ["C", 0.0, 0.8333, 0.4942], ["C", 0.0, 0.3333, 0.4942], ["Si", 0.1667, 0.6667, 0.4513], ["Si", 0.3333, 0.0, 0.4513], ["Si", 0.1667, 0.1667, 0.4513], ["Si", 0.3333, 0.5, 0.4513], ["Si", 0.5, 0.8333, 0.4513], ["Si", 0.5, 0.3333, 0.4513], ["Si", 0.6667, 0.6667, 0.4513], ["Si", 0.8333, 0.0, 0.4513], ["Si", 0.6667, 0.1667, 0.4513], ["Si", 0.8333, 0.5, 0.4513], ["Si", 0.0, 0.8333, 0.4513], ["Si", 0.0, 0.3333, 0.4513], ["C", 1.0, 0.5, 0.4372], ["C", 0.1667, 0.8333, 0.4372], ["C", 0.0, 0.0, 0.4372], ["C", 0.1667, 0.3333, 0.4372], ["C", 0.3333, 0.6667, 0.4372], ["C", 0.3333, 0.1667, 0.4372], ["C", 0.5, 0.5, 0.4372], ["C", 0.6667, 0.8333, 0.4372], ["C", 0.5, 1.0, 0.4372], ["C", 0.6667, 0.3333, 0.4372], ["C", 0.8333, 0.6667, 0.4372], ["C", 0.8333, 0.1667, 0.4372], ["Si", 1.0, 0.5, 0.3941], ["Si", 0.1667, 0.8333, 0.3941], ["Si", 0.0, 0.0, 0.3941], ["Si", 0.1667, 0.3333, 0.3941], ["Si", 0.3333, 0.6667, 0.3941], ["Si", 0.3333, 0.1667, 0.3941], ["Si", 0.5, 0.5, 0.3941], ["Si", 0.6667, 0.8333, 0.3941], ["Si", 0.5, 1.0, 0.3941], ["Si", 0.6667, 0.3333, 0.3941], ["Si", 0.8333, 0.6667, 0.3941], ["Si", 0.8333, 0.1667, 0.3941], ["C", 0.1667, 0.6667, 0.3798], ["C", 0.3333, 0.0, 0.3798], ["C", 0.1667, 0.1667, 0.3798], ["C", 0.3333, 0.5, 0.3798], ["C", 0.5, 0.8333, 0.3798], ["C", 0.5, 0.3333, 0.3798], ["C", 0.6667, 0.6667, 0.3798], ["C", 0.8333, 0.0, 0.3798], ["C", 0.6667, 0.1667, 0.3798], ["C", 0.8333, 0.5, 0.3798], ["C", 0.0, 0.8333, 0.3798], ["C", 0.0, 0.3333, 0.3798], ["H", 0.1667, 0.6667, 0.3554], ["H", 0.3333, 0.0, 0.3554], ["H", 0.1667, 0.1667, 0.3554], ["H", 0.3333, 0.5, 0.3554], ["H", 0.5, 0.8333, 0.3554], ["H", 0.5, 0.3333, 0.3554], ["H", 0.6667, 0.6667, 0.3554], ["H", 0.8333, 0.0, 0.3554], ["H", 0.6667, 0.1667, 0.3554], ["H", 0.8333, 0.5, 0.3554], ["H", 0.0, 0.8333, 0.3554], ["H", 0.0, 0.3333, 0.3554], ["Si", 0.0023, 0.4999, 0.0], ["Si", 0.1677, 0.8293, 0.0008], ["Si", 0.0019, 0.0023, 0.0008], ["Si", 0.1661, 0.3322, 0.9992], ["Si", 0.3378, 0.6651, 0.0001], ["Si", 0.33, 0.1661, 0.0012], ["Si", 0.4978, 0.4983, 0.0006], ["Si", 0.6685, 0.8384, 0.0004], ["Si", 0.498, 0.0008, 0.9995], ["Si", 0.6617, 0.3299, 0.999], ["Si", 0.8341, 0.6676, 0.9998], ["Si", 0.8322, 0.1698, 0.0005], ["C", 0.1691, 0.6644, 0.0147], ["C", 0.3317, 0.999, 0.0146], ["C", 0.1649, 0.1664, 0.0149], ["C", 0.3331, 0.4979, 0.0147], ["C", 0.5017, 0.8355, 0.0138], ["C", 0.4994, 0.3333, 0.0144], ["C", 0.6669, 0.6684, 0.0134], ["C", 0.8349, 0.0026, 0.0142], ["C", 0.6653, 0.167, 0.0141], ["C", 0.8321, 0.499, 0.0129], ["C", 0.0002, 0.8337, 0.0138], ["C", 1.0, 0.3336, 0.0141], ["Si", 0.1673, 0.6659, 0.0573], ["Si", 0.3331, 0.9996, 0.0572], ["Si", 0.1661, 0.1666, 0.0574], ["Si", 0.3329, 0.4992, 0.0572], ["Si", 0.5002, 0.8339, 0.057], ["Si", 0.5, 0.3333, 0.0572], ["Si", 0.6665, 0.667, 0.057], ["Si", 0.8337, 0.0006, 0.0574], ["Si", 0.6662, 0.1669, 0.057], ["Si", 0.8328, 0.4994, 0.0567], ["Si", 0.0001, 0.8335, 0.0572], ["Si", 0.0002, 0.3335, 0.057], ["C", 0.1667, 0.5, 0.0714], ["C", 0.3333, 0.8333, 0.0714], ["C", 0.1667, 1.0, 0.0714], ["C", 0.3333, 0.3333, 0.0714], ["C", 0.5, 0.6667, 0.0714], ["C", 0.5, 0.1667, 0.0714], ["C", 0.6667, 0.5, 0.0714], ["C", 0.8333, 0.8333, 0.0714], ["C", 0.6667, 1.0, 0.0714], ["C", 0.8333, 0.3333, 0.0714], ["C", 0.0, 0.6667, 0.0714], ["C", 0.0, 0.1667, 0.0714], ["Si", 0.1667, 0.5, 0.1145], ["Si", 0.3333, 0.8333, 0.1145], ["Si", 0.1667, 1.0, 0.1145], ["Si", 0.3333, 0.3333, 0.1145], ["Si", 0.5, 0.6667, 0.1145], ["Si", 0.5, 0.1667, 0.1145], ["Si", 0.6667, 0.5, 0.1145], ["Si", 0.8333, 0.8333, 0.1145], ["Si", 0.6667, 1.0, 0.1145], ["Si", 0.8333, 0.3333, 0.1145], ["Si", 0.0, 0.6667, 0.1145], ["Si", 0.0, 0.1667, 0.1145], ["C", 0.1667, 0.6667, 0.1288], ["C", 0.3333, 0.0, 0.1288], ["C", 0.1667, 0.1667, 0.1288], ["C", 0.3333, 0.5, 0.1288], ["C", 0.5, 0.8333, 0.1288], ["C", 0.5, 0.3333, 0.1288], ["C", 0.6667, 0.6667, 0.1288], ["C", 0.8333, 0.0, 0.1288], ["C", 0.6667, 0.1667, 0.1288], ["C", 0.8333, 0.5, 0.1288], ["C", 0.0, 0.8333, 0.1288], ["C", 0.0, 0.3333, 0.1288], ["Si", 0.1667, 0.6667, 0.1718], ["Si", 0.3333, 0.0, 0.1718], ["Si", 0.1667, 0.1667, 0.1718], ["Si", 0.3333, 0.5, 0.1718], ["Si", 0.5, 0.8333, 0.1718], ["Si", 0.5, 0.3333, 0.1718], ["Si", 0.6667, 0.6667, 0.1718], ["Si", 0.8333, 0.0, 0.1718], ["Si", 0.6667, 0.1667, 0.1718], ["Si", 0.8333, 0.5, 0.1718], ["Si", 0.0, 0.8333, 0.1718], ["Si", 0.0, 0.3333, 0.1718], ["C", 1.0, 0.5, 0.1859], ["C", 0.1667, 0.8333, 0.1859], ["C", 0.0, 0.0, 0.1859], ["C", 0.1667, 0.3333, 0.1859], ["C", 0.3333, 0.6667, 0.1859], ["C", 0.3333, 0.1667, 0.1859], ["C", 0.5, 0.5, 0.1859], ["C", 0.6667, 0.8333, 0.1859], ["C", 0.5, 1.0, 0.1859], ["C", 0.6667, 0.3333, 0.1859], ["C", 0.8333, 0.6667, 0.1859], ["C", 0.8333, 0.1667, 0.1859], ["Si", 1.0, 0.5, 0.229], ["Si", 0.1667, 0.8333, 0.229], ["Si", 0.0, 0.0, 0.229], ["Si", 0.1667, 0.3333, 0.229], ["Si", 0.3333, 0.6667, 0.229], ["Si", 0.3333, 0.1667, 0.229], ["Si", 0.5, 0.5, 0.229], ["Si", 0.6667, 0.8333, 0.229], ["Si", 0.5, 1.0, 0.229], ["Si", 0.6667, 0.3333, 0.229], ["Si", 0.8333, 0.6667, 0.229], ["Si", 0.8333, 0.1667, 0.229], ["C", 0.1667, 0.6667, 0.2433], ["C", 0.3333, 0.0, 0.2433], ["C", 0.1667, 0.1667, 0.2433], ["C", 0.3333, 0.5, 0.2433], ["C", 0.5, 0.8333, 0.2433], ["C", 0.5, 0.3333, 0.2433], ["C", 0.6667, 0.6667, 0.2433], ["C", 0.8333, 0.0, 0.2433], ["C", 0.6667, 0.1667, 0.2433], ["C", 0.8333, 0.5, 0.2433], ["C", 0.0, 0.8333, 0.2433], ["C", 0.0, 0.3333, 0.2433], ["H", 0.1667, 0.6667, 0.2677], ["H", 0.3333, 0.0, 0.2677], ["H", 0.1667, 0.1667, 0.2677], ["H", 0.3333, 0.5, 0.2677], ["H", 0.5, 0.8333, 0.2677], ["H", 0.5, 0.3333, 0.2677], ["H", 0.6667, 0.6667, 0.2677], ["H", 0.8333, 0.0, 0.2677], ["H", 0.6667, 0.1667, 0.2677], ["H", 0.8333, 0.5, 0.2677], ["H", 0.0, 0.8333, 0.2677], ["H", 0.0, 0.3333, 0.2677], ["O", 0.0092, 0.5036, 0.659], ["O", 0.3019, 0.5694, 0.7132], ["O", 0.6778, 0.8095, 0.8534], ["Lu", 0.0458, 0.714, 0.8631], ["Lu", 0.8385, 0.5109, 0.683], ["Hf", 0.7258, 0.0212, 0.6881], ["O", 0.36, 0.9768, 0.7714], ["O", 0.0974, 0.7466, 0.7963], ["O", 0.8062, 0.2227, 0.8444], ["O", 0.8592, 0.7241, 0.8467], ["O", 0.3432, 0.7099, 0.8049], ["O", 0.1299, 0.0263, 0.776], ["O", 0.0638, 0.9365, 0.8803], ["O", 0.5659, 0.9508, 0.8253], ["O", 0.6734, 0.186, 0.7753], ["O", 0.3276, 0.171, 0.9645], ["Lu", 0.5027, 0.3634, 0.693], ["Hf", 0.3711, 0.916, 0.8158], ["O", 0.0052, 0.5035, 0.9625], ["O", 0.1738, 0.4702, 0.9064], ["O", 0.6703, 0.6855, 0.7888], ["Hf", 0.5517, 0.7511, 0.8136], ["O", 0.8315, 0.6695, 0.9615], ["Hf", 0.1174, 0.8416, 0.7538], ["O", 0.9272, 0.1187, 0.8946], ["Hf", 0.1194, 0.1726, 0.8032], ["Lu", 0.32, 0.9805, 0.6861], ["O", 0.9276, 0.0319, 0.8239], ["Hf", 0.4857, 0.6673, 0.69], ["O", 0.7262, 0.1591, 0.7206], ["Lu", 0.097, 0.145, 0.6924], ["O", 0.3361, 0.1689, 0.6625], ["O", 0.5396, 0.1386, 0.8942], ["O", 0.3317, 0.2943, 0.7832], ["Lu", 0.8471, 0.648, 0.7983], ["Lu", 0.7824, 0.1109, 0.8048], ["O", 0.1652, 0.803, 0.6606], ["O", 0.6018, 0.6186, 0.7164], ["Lu", 0.8292, 0.4799, 0.9331], ["O", 0.0259, 0.6713, 0.9099], ["O", 0.8688, 0.0014, 0.7137], ["Hf", 0.4529, 0.1378, 0.9356], ["O", 0.8434, 0.1707, 0.6589], ["Lu", 0.9981, 0.3482, 0.8765], ["Hf", 0.3191, 0.1591, 0.7489], ["Hf", 0.8907, 0.9428, 0.8663], ["O", 0.9059, 0.7482, 0.7532], ["O", 0.2571, 0.8744, 0.8525], ["Hf", 0.6554, 0.6687, 0.9364], ["O", 0.9966, 0.0022, 0.9618], ["O", 0.8305, 0.6705, 0.66], ["O", 0.6495, 0.3222, 0.9611], ["O", 0.5134, 0.0038, 0.6621], ["Lu", 0.2989, 0.0825, 0.8741], ["O", 0.9801, 0.4828, 0.7187], ["O", 0.463, 0.1307, 0.7229], ["O", 0.4628, 0.1508, 0.8343], ["O", 0.6936, 0.4201, 0.7228], ["Lu", 0.0584, 0.8704, 0.9304], ["O", 0.0108, 0.9958, 0.659], ["O", 0.1698, 0.0032, 0.7202], ["O", 0.2117, 0.7812, 0.7207], ["Lu", 0.3208, 0.406, 0.9273], ["Hf", 0.5536, 0.0163, 0.747], ["O", 0.477, 0.5534, 0.8367], ["O", 0.1583, 0.8089, 0.9643], ["O", 0.6581, 0.3434, 0.6607], ["Hf", 0.8572, 0.0335, 0.9371], ["O", 0.6867, 0.8515, 0.9619], ["O", 0.3292, 0.6687, 0.6592], ["O", 0.6528, 0.8335, 0.6606], ["Hf", 0.6628, 0.2634, 0.8623], ["Hf", 0.8051, 0.355, 0.745], ["O", 0.5514, 0.8657, 0.7153], ["O", 0.4913, 0.5104, 0.6606], ["O", 0.2288, 0.2142, 0.8416], ["O", 0.6494, 0.9153, 0.7733], ["O", 0.1671, 0.3264, 0.9628], ["Lu", 0.7359, 0.8002, 0.7434], ["O", 0.5032, 0.5057, 0.9627], ["O", 0.0311, 0.2958, 0.7934], ["O", 0.4944, 0.0115, 0.9627], ["Lu", 0.4423, 0.3445, 0.8238], ["O", 0.3491, 0.6605, 0.9634], ["O", 0.5082, 0.6071, 0.9038], ["Lu", 0.1016, 0.5357, 0.8004], ["O", 0.8267, 0.3661, 0.894], ["O", 0.7186, 0.5623, 0.9068], ["Hf", 0.1669, 0.6115, 0.6933], ["O", 0.3102, 0.2868, 0.7189], ["O", 0.8122, 0.8492, 0.911], ["Hf", 0.6407, 0.6092, 0.868], ["O", 0.2768, 0.9718, 0.9168], ["O", 0.6541, 0.4405, 0.8463], ["O", 0.0537, 0.5286, 0.8455], ["O", 0.8808, 0.4751, 0.7833], ["O", 0.3776, 0.2643, 0.9052], ["Lu", 0.1892, 0.6427, 0.9346], ["O", 0.8293, 0.1652, 0.9629], ["O", 0.1597, 0.321, 0.6614]]}, "definitions": "The barrier for holes is the channel's valence edge less the insulator's, and that for electrons is the insulator's conduction edge less the channel's. By our own rule, the glass's valence edge passes over one filled level for every 20 anions, which in oxides usually puts it 0.2 to 0.7 eV under the highest, and with nitrogen can put it further. Its conduction edge passes over up to as many empty levels that are spread over fewer than ten atoms.", "run_times": ["r²SCAN and HSE06 on the channel's crystal (8 atoms): 8 s on 16 vCPUs (Intel Xeon).", "melt, quench and vibrations of the glass with PET-MAD, 6 runs (99 atoms): 1,200 to 2,535 s each on 4 vCPUs (AMD EPYC, Intel Xeon).", "r²SCAN relaxation of the glass in the DFT code, 6 runs (99 atoms): 207 to 644 s each on 16 vCPUs (AMD EPYC, Intel Xeon).", "levels of the glass in the DFT code, once with HSE06 and twice with dielectric-dependent PBE0, 6 runs (99 atoms): 538 to 1,775 s each on 16 vCPUs (AMD EPYC, Intel Xeon).", "melt and quench of the insulator on the channel with PET-MAD, 10 runs (268 atoms): 843 to 1,823 s each on 16 vCPUs (AMD EPYC, Intel Xeon).", "r²SCAN relaxation of the stack in the DFT code, 10 runs (364 atoms): 290 to 634 s each on 16 vCPUs (Intel Xeon)."]}